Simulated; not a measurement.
{"formula": "C12H13N5O2S", "space_group": "P-1", "property": "electric field gradients and quadrupole couplings", "method": {"name": "r²SCAN+rVV10", "program": "dft", "known_error": "In our tests on 74 crystals, 83 quadrupole couplings of various elements lay typically 10% from the measured ones, and within 25% four times in five, though small ones can be far off."}, "notes": ["The gradients are for atoms at rest. Vzz is the tensor's principal value of largest size. A coupling is the size of eQVzz/h, for the isotope's tabulated quadrupole moment Q (Stone, IAEA, INDC(NDS)-0833, 2021). A site's number counts its element's sites in the structure's order.", "Our tests had no ²H, and no ¹⁴N in a molecule. Where water or a CH₃, NH₃ or NH₄ group turns, a measured coupling is an average, and can be far smaller.", "The remaining notes are on the crystal's structure and ground state.", "In a crystal of molecules, the gap in r²SCAN+rVV10 was typically 35 to 45% narrower than by G₀W₀ in our tests."], "caution": "Some of these results are doubtful; see the notes after them.", "structure": {"cell": {"a": 5.696, "b": 9.569, "c": 12.122, "alpha": 90.76, "beta": 91.58, "gamma": 102.55}, "sites": [["C", "2i", 0.0414, 0.0803, 0.1559], ["C", "2i", 0.0276, 0.9583, 0.737], ["C", "2i", 0.0764, 0.9418, 0.3184], ["C", "2i", 0.0861, 0.484, 0.2336], ["C", "2i", 0.1466, 0.4221, 0.897], ["C", "2i", 0.2109, 0.0189, 0.1052], ["C", "2i", 0.207, 0.8946, 0.6839], ["C", "2i", 0.2444, 0.88, 0.2668], ["C", "2i", 0.2603, 0.3831, 0.3942], ["C", "2i", 0.3119, 0.9184, 0.16], ["C", "2i", 0.3049, 0.3156, 0.8981], ["C", "2i", 0.4519, 0.7638, 0.6553], ["H", "2i", -0.0199, 0.3832, 0.9399], ["H", "2i", 0.0273, 0.9142, 0.4023], ["H", "2i", 0.0188, 0.5134, 0.3963], ["H", "2i", 0.0382, 0.8413, 0.8863], ["H", "2i", 0.2366, 0.5256, 0.9332], ["H", "2i", 0.2633, 0.0485, 0.0221], ["H", "2i", 0.2085, 0.2131, 0.8626], ["H", "2i", 0.3251, 0.8031, 0.3106], ["H", "2i", 0.3581, 0.3002, 0.9835], ["H", "2i", 0.3974, 0.3636, 0.2451], ["H", "2i", 0.445, 0.8718, 0.12], ["H", "2i", 0.4312, 0.1293, 0.4943], ["H", "2i", 0.467, 0.3547, 0.852], ["O", "2i", 0.0866, 0.4447, 0.7822], ["O", "2i", 0.1961, 0.4398, 0.1605], ["N", "2i", 0.1262, 0.4701, 0.3453], ["N", "2i", 0.2961, 0.7866, 0.7288], ["N", "2i", 0.3, 0.9381, 0.5875], ["N", "2i", 0.4065, 0.3331, 0.3257], ["N", "2i", 0.4538, 0.8511, 0.5694], ["S", "2i", 0.2339, 0.3484, 0.5282]], "relaxed_in": "r²SCAN+rVV10", "starting_structure": "a measured one from the Crystallography Open Database"}, "values": {"sites": {"C1": {"Vzz_1e21_V_per_m2": 2.95, "asymmetry": 0.13}, "C2": {"Vzz_1e21_V_per_m2": 2.38, "asymmetry": 0.62}, "C3": {"Vzz_1e21_V_per_m2": 3.13, "asymmetry": 0.15}, "C4": {"Vzz_1e21_V_per_m2": 2.19, "asymmetry": 0.79}, "C5": {"Vzz_1e21_V_per_m2": 5.27, "asymmetry": 0.05}, "C6": {"Vzz_1e21_V_per_m2": 2.97, "asymmetry": 0.14}, "C7": {"Vzz_1e21_V_per_m2": -1.78, "asymmetry": 0.68}, "C8": {"Vzz_1e21_V_per_m2": 2.95, "asymmetry": 0.17}, "C9": {"Vzz_1e21_V_per_m2": -2.24, "asymmetry": 0.93}, "C10": {"Vzz_1e21_V_per_m2": 2.98, "asymmetry": 0.15}, "C11": {"Vzz_1e21_V_per_m2": 0.76, "asymmetry": 0.36}, "C12": {"Vzz_1e21_V_per_m2": -1.24, "asymmetry": 0.59}, "H1": {"Vzz_1e21_V_per_m2": 2.73, "asymmetry": 0.08, "isotope": "2H", "quadrupole_coupling_size_MHz": 0.189, "highest_NQR_line_MHz": 0.145}, "H2": {"Vzz_1e21_V_per_m2": 2.82, "asymmetry": 0.06, "isotope": "2H", "quadrupole_coupling_size_MHz": 0.195, "highest_NQR_line_MHz": 0.149}, "H3": {"Vzz_1e21_V_per_m2": 2.94, "asymmetry": 0.21, "isotope": "2H", "quadrupole_coupling_size_MHz": 0.203, "highest_NQR_line_MHz": 0.163}, "H4": {"Vzz_1e21_V_per_m2": 2.87, "asymmetry": 0.05, "isotope": "2H", "quadrupole_coupling_size_MHz": 0.198, "highest_NQR_line_MHz": 0.151}, "H5": {"Vzz_1e21_V_per_m2": 2.71, "asymmetry": 0.07, "isotope": "2H", "quadrupole_coupling_size_MHz": 0.187, "highest_NQR_line_MHz": 0.144}, "H6": {"Vzz_1e21_V_per_m2": 2.92, "asymmetry": 0.06, "isotope": "2H", "quadrupole_coupling_size_MHz": 0.202, "highest_NQR_line_MHz": 0.154}, "H7": {"Vzz_1e21_V_per_m2": 2.77, "asymmetry": 0.04, "isotope": "2H", "quadrupole_coupling_size_MHz": 0.191, "highest_NQR_line_MHz": 0.145}, "H8": {"Vzz_1e21_V_per_m2": 2.86, "asymmetry": 0.06, "isotope": "2H", "quadrupole_coupling_size_MHz": 0.198, "highest_NQR_line_MHz": 0.151}, "H9": {"Vzz_1e21_V_per_m2": 2.79, "asymmetry": 0.03, "isotope": "2H", "quadrupole_coupling_size_MHz": 0.193, "highest_NQR_line_MHz": 0.146}, "H10": {"Vzz_1e21_V_per_m2": 2.9, "asymmetry": 0.22, "isotope": "2H", "quadrupole_coupling_size_MHz": 0.2, "highest_NQR_line_MHz": 0.161}, "H11": {"Vzz_1e21_V_per_m2": 2.94, "asymmetry": 0.06, "isotope": "2H", "quadrupole_coupling_size_MHz": 0.203, "highest_NQR_line_MHz": 0.155}, "H12": {"Vzz_1e21_V_per_m2": 3.19, "asymmetry": 0.15, "isotope": "2H", "quadrupole_coupling_size_MHz": 0.22, "highest_NQR_line_MHz": 0.174}, "H13": {"Vzz_1e21_V_per_m2": 2.82, "asymmetry": 0.04, "isotope": "2H", "quadrupole_coupling_size_MHz": 0.195, "highest_NQR_line_MHz": 0.148}, "O1": {"Vzz_1e21_V_per_m2": 15.6, "asymmetry": 0.49, "isotope": "17O", "quadrupole_coupling_size_MHz": 9.66, "highest_NQR_line_MHz": 2.78}, "O2": {"Vzz_1e21_V_per_m2": -12.8, "asymmetry": 0.47, "isotope": "17O", "quadrupole_coupling_size_MHz": 7.93, "highest_NQR_line_MHz": 2.29}, "N1": {"Vzz_1e21_V_per_m2": -7.6, "asymmetry": 0.45, "Vzz_axis": "at 84° to the line to its nearest atom, an H", "isotope": "14N", "quadrupole_coupling_size_MHz": 3.75, "highest_NQR_line_MHz": 3.24}, "N2": {"Vzz_1e21_V_per_m2": -7.04, "asymmetry": 0.36, "Vzz_axis": "at 53° to its shortest bond (to C)", "isotope": "14N", "quadrupole_coupling_size_MHz": 3.48, "highest_NQR_line_MHz": 2.92}, "N3": {"Vzz_1e21_V_per_m2": 8.36, "asymmetry": 0.95, "Vzz_axis": "at 57° to its shortest bond (to C)", "isotope": "14N", "quadrupole_coupling_size_MHz": 4.13, "highest_NQR_line_MHz": 4.08}, "N4": {"Vzz_1e21_V_per_m2": -7.01, "asymmetry": 0.58, "Vzz_axis": "at 88° to the line to its nearest atom, an H", "isotope": "14N", "quadrupole_coupling_size_MHz": 3.47, "highest_NQR_line_MHz": 3.11}, "N5": {"Vzz_1e21_V_per_m2": -6.6, "asymmetry": 0.77, "Vzz_axis": "at 89° to the line to its nearest atom, an H", "isotope": "14N", "quadrupole_coupling_size_MHz": 3.26, "highest_NQR_line_MHz": 3.07}, "S": {"Vzz_1e21_V_per_m2": 19.8, "asymmetry": 0.79, "isotope": "33S", "quadrupole_coupling_size_MHz": 33.2, "highest_NQR_line_MHz": 18.3}}}, "ground_state": {"method": "r²SCAN+rVV10", "program": "dft", "energy_above_hull_meV_per_atom": 192, "magnetic_order": "none"}, "notes_on_the_results": {"notes": ["By Löwdin's projections, N1's p orbital along the axis of Vzz holds 1.59 electrons, and the two across it 1.24 each on average; N2's p orbital along the axis of Vzz holds 1.58 electrons, and the two across it 1.19 each on average; N3's p orbital along the axis of Vzz holds 0.98 electrons, and the two across it 1.41 each on average. These counts move charge from anions to cations, so they compare only between sites with like neighbours, and to about 0.03 electron. In our tests such counts followed large changes of a gradient, but not always those of about 10%.", "Where the asymmetry is near 1, Vzz's sign and axis say little."]}, "run_times": {"this_property": ["r²SCAN+rVV10 single point with electric field gradients (66 atoms, 60 k-points): 32 s on 16 vCPUs (AMD EPYC).", "r²SCAN+rVV10 single point (66 atoms, 60 k-points): 42 s on 16 vCPUs (AMD EPYC).", "Together these used 20 vCPU-minutes."]}}